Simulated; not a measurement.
{"series": "Exchange of Et in SiEt4 with a co-reactant, in the gas", "what_changes": "the co-reactant", "about": "These values are gathered from the members' own records, and the series may have further members that aren't given here. A pair of members is compared in the methods that have both. The methods disagree on it if two put it in opposite orders, each by more than any stated margin, and it's otherwise too close to tell if one is within that margin. Signs are counted likewise. A percentage is null where the mean size is within the margin. Agreement between methods doesn't show that they're right.", "quantities": [{"quantity": "the reaction's enthalpy at 298 K, in kJ/mol", "methods_and_checks": ["Single points, in Gaussian bases, on PBE0-D3(BJ) structures, with shared vibrational and spin–orbit terms. CCSD(T) is in a triple-zeta basis, with MP2's correction to quadruple zeta. A member may never have been made. The check that follows covers only the members that are marked as within it. On 30 measured exchange enthalpies (nearly all the mean, per ligand, of replacing all of a centre's halides, methyls or hydrides with HF or water), ωB97M-V is off by a mean of 5 kJ/mol (11%), and passes the marks that were set beforehand."], "members": [{"member": "HF, which leaves F on the centre and gives H–Et", "note": "It's within the check.", "ωB97M-V": -151.5, "PBE0-D3(BJ)": -143.1, "r²SCAN-D4": -158.1, "ωB97M(2)": -151.5, "CCSD(T)": -150.5}, {"member": "NH3, which leaves NH2 on the centre and gives H–Et", "note": "It's within the check.", "ωB97M-V": -58.1, "PBE0-D3(BJ)": -54.4, "r²SCAN-D4": -60.2, "ωB97M(2)": -58.8, "CCSD(T)": -58.3}, {"member": "H2O, which leaves OH on the centre and gives H–Et", "note": "It's within the check.", "ωB97M-V": -102.1, "PBE0-D3(BJ)": -95.7, "r²SCAN-D4": -107.0, "ωB97M(2)": -103.0, "CCSD(T)": -102.4}, {"member": "H2S, which leaves SH on the centre and gives H–Et", "ωB97M-V": -69.6, "PBE0-D3(BJ)": -74.4, "r²SCAN-D4": -75.3, "ωB97M(2)": -71.5, "CCSD(T)": -69.9}], "agreement": {"margin": 4.0, "all methods": {"on_each_member's_sign": {"agree": 4, "disagree": 0}, "on_each_pair's_order": {"agree": 6, "disagree": 0}}, "PBE0-D3(BJ) against ωB97M-V": {"on_each_member's_sign": {"agree": 4, "disagree": 0}, "on_each_pair's_order": {"agree": 6, "disagree": 0}, "mean_difference": 3.42, "mean_absolute_difference_as_percent_of_the_mean_size": 6.1, "mean_absolute_difference_in_changes_between_members_as_percent_of_their_mean_size": 13.5}, "r²SCAN-D4 against ωB97M-V": {"on_each_member's_sign": {"agree": 4, "disagree": 0}, "on_each_pair's_order": {"agree": 6, "disagree": 0}, "mean_difference": -4.83, "mean_absolute_difference_as_percent_of_the_mean_size": 5.1, "mean_absolute_difference_in_changes_between_members_as_percent_of_their_mean_size": 4.6}, "ωB97M(2) against ωB97M-V": {"on_each_member's_sign": {"agree": 4, "disagree": 0}, "on_each_pair's_order": {"agree": 6, "disagree": 0}, "mean_difference": -0.875, "mean_absolute_difference_as_percent_of_the_mean_size": 0.9, "mean_absolute_difference_in_changes_between_members_as_percent_of_their_mean_size": 1.9}, "CCSD(T) against ωB97M-V": {"on_each_member's_sign": {"agree": 4, "disagree": 0}, "on_each_pair's_order": {"agree": 6, "disagree": 0}, "mean_difference": 0.05, "mean_absolute_difference_as_percent_of_the_mean_size": 0.5, "mean_absolute_difference_in_changes_between_members_as_percent_of_their_mean_size": 1.3}}}, {"quantity": "the saddle point's enthalpy over the separate reactants at 298 K, in kJ/mol", "methods_and_checks": ["Single points, in Gaussian bases, on PBE0-D3(BJ) structures, with shared vibrational and spin–orbit terms. CCSD(T) is in a triple-zeta basis, with MP2's correction to quadruple zeta. A member may never have been made. The check that follows covers only the members that are marked as within it. A check on 9 measured activation energies (of β-hydride elimination from alkyls of B, Al and Ga, and of the decay of SiH4, Si2H6 and GeH4) missed its marks, as only 5 gave a saddle in PBE0. With ωB97M-V added for such saddles, 9 of the same cases give one, and ωB97M-V is off by a mean of 10 kJ/mol (6.3%), and most on Si2H6, whose saddle lies under its products. Its changes between like molecules are 83% off, and too few are clear for a verdict. Any complex of the two reactants isn't calculated here. Where a Lewis acid meets a base such as NH3 or H2O, the barrier from their complex can be higher by 100 kJ/mol or more."], "members": [{"member": "HF, which leaves F on the centre and gives H–Et", "ωB97M-V": 143.5, "PBE0-D3(BJ)": 140.9, "r²SCAN-D4": 127.4, "ωB97M(2)": 151.2, "CCSD(T)": 157.6}, {"member": "NH3, which leaves NH2 on the centre and gives H–Et", "ωB97M-V": 223.1, "PBE0-D3(BJ)": 213.5, "r²SCAN-D4": 210.9, "ωB97M(2)": 228.4, "CCSD(T)": 227.5}, {"member": "H2O, which leaves OH on the centre and gives H–Et", "ωB97M-V": 203.1, "PBE0-D3(BJ)": 197.9, "r²SCAN-D4": 189.1, "ωB97M(2)": 209.7, "CCSD(T)": 210.3}, {"member": "H2S, which leaves SH on the centre and gives H–Et", "ωB97M-V": 207.5, "PBE0-D3(BJ)": 190.8, "r²SCAN-D4": 189.3, "ωB97M(2)": 212.4, "CCSD(T)": 212.4}], "agreement": {"margin": 4.0, "all methods": {"on_each_member's_sign": {"agree": 4, "disagree": 0}, "on_each_pair's_order": {"agree": 5, "disagree": 1}}, "PBE0-D3(BJ) against ωB97M-V": {"on_each_member's_sign": {"agree": 4, "disagree": 0}, "on_each_pair's_order": {"agree": 5, "disagree": 1}, "mean_difference": -8.52, "mean_absolute_difference_as_percent_of_the_mean_size": 4.4, "mean_absolute_difference_in_changes_between_members_as_percent_of_their_mean_size": 19.2}, "r²SCAN-D4 against ωB97M-V": {"on_each_member's_sign": {"agree": 4, "disagree": 0}, "on_each_pair's_order": {"agree": 5, "disagree": 0, "too_close_to_tell": 1}, "mean_difference": -15.1, "mean_absolute_difference_as_percent_of_the_mean_size": 7.8, "mean_absolute_difference_in_changes_between_members_as_percent_of_their_mean_size": 8.3}, "ωB97M(2) against ωB97M-V": {"on_each_member's_sign": {"agree": 4, "disagree": 0}, "on_each_pair's_order": {"agree": 5, "disagree": 0, "too_close_to_tell": 1}, "mean_difference": 6.12, "mean_absolute_difference_as_percent_of_the_mean_size": 3.2, "mean_absolute_difference_in_changes_between_members_as_percent_of_their_mean_size": 4.0}, "CCSD(T) against ωB97M-V": {"on_each_member's_sign": {"agree": 4, "disagree": 0}, "on_each_pair's_order": {"agree": 5, "disagree": 0, "too_close_to_tell": 1}, "mean_difference": 7.65, "mean_absolute_difference_as_percent_of_the_mean_size": 3.9, "mean_absolute_difference_in_changes_between_members_as_percent_of_their_mean_size": 12.9}}}]}